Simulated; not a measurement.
{"formula": "ZnGaAlO4", "space_group": "Imma", "property": "point defect", "of": {"defect": "Ga on Zn's site"}, "method": {"name": "HSE06 supercell at one k-point, with the atoms held where r²SCAN left them after a search in PBEsol, and corrected for its size", "program": "VASP 6.6.1, with our DFT code for the band gap and the permittivities, and pydefect 0.10.1 for the correction"}, "notes": ["Charges from +1 to −1 were calculated, in a supercell of 84 atoms whose images lie 10.0 Å apart. There, at one mean-value k-point, away from Γ, VASP relaxed eleven defect structures with PBEsol, and then, with r²SCAN, the best at each charge that the defect held. A relaxation stops, often at its first step in the second functional, once it is predicted to gain under 4 meV more in the first or 8 meV in the second, and that gain is counted. One that runs out of steps may have up to 50 meV left. The size correction (after Kumagai and Oba) uses a static permittivity of 9.4 to 9.7 by axis.", "Only the nearest neighbours are listed, so longer bonds may be left out.", "The remaining notes are on the crystal's structure and ground state.", "The gap in r²SCAN is typically 20 to 30% too narrow, by our tests."], "caution": "Some of these results are doubtful; see the notes after them.", "values": {"host_band_gap_eV": 5.1, "stable_charges": [1, 0], "transition_levels": [{"charges": "+1/0", "above_valence_band_eV": 5.05, "below_conduction_band_eV": 0.05, "kind": "shallow donor"}]}, "structure": {"cell": {"a": 5.76, "b": 5.835, "c": 8.22}, "sites": [["Zn", "4e", 0, 0.25, 0.6266], ["Ga", "4a", 0, 0, 0], ["Al", "4c", 0.25, 0.25, 0.25], ["O", "8h", 0, 0.0309, 0.2414], ["O", "8i", 0.2298, 0.25, 0.0176]], "relaxed_in": "r²SCAN", "starting_structure": "a calculated one from the Alexandria database"}, "ground_state": {"method": "r²SCAN", "program": "our DFT code", "energy_above_hull_meV_per_atom": 8, "magnetic_order": "none"}, "notes_on_the_results": {"notes": ["VASP then ran HSE06 on three of the defect's structures and on the perfect cell, with the atoms held. Those are the states that were stable in r²SCAN or might become so, and the hybrid hasn't tested any other charge. The valence-band top is the perfect cell's highest level, moved by r²SCAN's step from its k-point to the true top, and the gap of 5.1 eV is HSE06's by our DFT code.", "As the Fermi level rises through the gap, the defect's charge goes from +1 to 0. (+1/0) is shallow: no deeper state of its electron was found, and a hydrogen-like model with a calculated band mass of 0.32 free-electron masses binds it by roughly 0.047 eV. No negative state was found to be stable in the gap.", "Counting from the valence-band top, the study from r²SCAN's energies, in the same gap, has (+1/0) shallow, about 0.047 eV from the conduction-band bottom by a hydrogen-like model.", "At a charge of +1, it has 4 O at 1.87 Å, where Zn had 4 O at 1.96 Å.", "At a charge of −1 the extra electrons spread widely from each of the search's usual starting structures that settled in PBEsol, whose conduction band lies too low. So four distorted starting structures were relaxed again at a k-point where that band lies 0.92 eV higher. The lowest structure that kept those electrons localised was relaxed in r²SCAN at the usual k-point, and kept them there too.", "These further numbers aren't settled. Another state at a charge of 0 isn't counted, since a carrier has a wide orbital, which in so small a cell gains too much by exchange with itself. If it is counted, then by HSE06's own states, at +1 and 0, (+1/0) lies 0.54 eV inside the conduction band. The energy of so spread an electron depends on the cell. At its one k-point, the perfect crystal's lowest empty level lies 0.99 eV above the conduction-band bottom, and the electron gains up to 0.16 eV by exchange with itself.", "A shallow level's depth isn't the hybrid's own, since the model takes its mass and permittivity from the study in r²SCAN. HSE06 often makes so wide a gap too narrow, by a few tenths of an eV or, in the widest, by over 2 eV, so levels may lie further from one edge or both than is given, and one just inside the true gap may be missed."], "on_the_method": {"known_error": "This sort of defect wasn't checked systematically, but donors' levels deeper than 0.1 eV were 0.3 eV from measured ones on average, and anion vacancies' 0.5 eV."}}, "run_times": {"this_property": ["Our DFT code, r²SCAN single point (14 atoms, 4×4×4 k-mesh): 5 s on 4 vCPUs (Intel Xeon 6975P-C).", "Our DFT code, HSE06 single point with band energies (14 atoms, 48 k-points, bands at 2 k-points): 25 s on 16 vCPUs (Intel Xeon).", "Our DFT code, r²SCAN single point with band energies (14 atoms, 5×5×5 k-mesh, bands at 4 k-points): 9 s on 4 vCPUs (Intel Xeon 6975P-C).", "Our DFT code, r²SCAN DFPT Γ-point phonons, permittivity and Born charges with their ground state (14 atoms, 4×4×4 k-mesh, further k-points of its own for the field's response): 63 s on 4 vCPUs (Intel Xeon 6975P-C).", "pydefect, finite-size charge corrections, 18 runs: 2 to 5 s each on 4 vCPUs (AMD EPYC), summing to 50 s.", "Its runs, timed or not, include those on the perfect crystal, and the semilocal search for the defect's structures."]}}